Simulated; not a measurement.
{"formula": "PbMgI4", "space_group": "C2/m", "property": "orbital make-up of the electronic states", "method": {"name": "r²SCAN+rVV10, with Löwdin's projections of the states", "program": "our DFT code", "known_error": "In our tests on 61 crystals, our DFT code and VASP agreed within 0.05 eV on a centre and 1 point on a share nine times in ten, but another choice of orbitals often changes a share by 10 to 60% of itself, and typically moves a centre by 0.1 eV, or by 0.3 for an early metal's d and 0.7 for a metal's p."}, "notes": ["Our DFT code projects the states on free atoms' orbitals, made orthogonal by Löwdin's method, and our own script averages over energy, so counts and shares are approximate.", "A shell's centre is the mean energy of the middle 80% of its filled states, over all its element's atoms, and its marks are the means around their 10% and 90% points. Its count includes its share of the bonds, so a formally empty shell has one too.", "Energies are from the valence-band top, and states are counted down to −17 eV. A shell may have gaps between its marks, so its centre is a mean and needn't be a level. Weight in a distant band can pull a mark far out, and the centre too.", "The shares of the highest filled and the lowest empty state are means over any states that are degenerate with them. Those within 0.3 eV can differ, since a flatter band nearby can outweigh that state.", "The rest of the states lies in shells that aren't named, such as most elements' outer s, or in no orbital, as between the atoms. Most metals' empty p shells aren't projected on, so their neighbours' counts and shares take in part of that weight.", "These states are calculated without spin–orbit coupling, which would split I 5p and Pb 6p.", "The remaining notes are on the crystal's structure and ground state.", "Without spin–orbit coupling, the gap in r²SCAN+rVV10 of a halide of Tl or Pb is typically about 10% too narrow.", "With spin–orbit coupling a gap in r²SCAN+rVV10 is usually too narrow, so it needn't be nearer the real one than the gap without."], "values": {"filled_shells": {"Pb 6s": {"electrons_per_atom": 2.0, "centre_eV": -7.04, "lower_mark_eV": -8.8, "upper_mark_eV": -1.1}, "Pb 6p": {"electrons_per_atom": 1.6, "centre_eV": null, "lower_mark_eV": null, "upper_mark_eV": -1.6}, "I 5p": {"electrons_per_atom": 5.4, "centre_eV": -1.9, "lower_mark_eV": -3.4, "upper_mark_eV": -0.8}}, "shares_within_0.3_eV_of_the_valence_band_top_percent": {"I 5p": 84, "Pb 6s": 14, "Pb 6p": 1, "the rest": 1}, "shares_within_0.3_eV_of_the_conduction_band_bottom_percent": {"Pb 6p": 67, "I 5p": 19, "the rest": 14}, "shares_of_the_highest_filled_state_percent": {"I 5p": 83, "Pb 6s": 16, "the rest": 1}, "shares_of_the_lowest_empty_state_percent": {"Pb 6p": 72, "I 5p": 12, "the rest": 16}}, "structure": {"cell": {"a": 15.716, "b": 4.324, "c": 7.744, "beta": 118.03}, "sites": [["Pb", "2a", 0, 0, 0], ["Mg", "2d", 0, 0.5, 0.5], ["I", "4i", 0.1228, 0, 0.7651], ["I", "4i", 0.3715, 0, 0.6777]], "relaxed_in": "r²SCAN+rVV10", "starting_structure": "a calculated one from the Alexandria database"}, "ground_state": {"method": "r²SCAN+rVV10", "program": "our DFT code", "energy_above_hull_meV_per_atom": 20, "magnetic_order": "none"}, "notes_on_the_results": {"notes": ["Part of Pb 6p lies far down, among the s bands, which pull its lower mark down to −12.1 eV, and can pull its centre too, which comes out at −3.61 eV, so neither is given as a value."]}, "run_times": {"this_property": ["Our DFT code, r²SCAN+rVV10 single point with density of states (6 atoms, 144 k-points, 1,568-point k-mesh for the density of states): 44 s on 16 vCPUs (Intel Xeon)."]}}